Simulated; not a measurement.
{"formula": "CaAl2As2", "space_group": "R-3m", "property": "phonon spectrum", "method": {"name": "harmonic phonons by finite displacements in r²SCAN", "program": "The DFT code for the forces and phonopy 4.13 for the interpolation, with our own scripts for the force constants and sums", "known_error": "In our tests of r²SCAN on insulators without moments, the highest optical frequency at Γ, without any longitudinal shift, was typically 1.3% from the measured one (91 crystals) and the entropy at 298 K 1.2% (62), with nine in ten within about 6 and 4%, but one soft polar mode was 30% too low."}, "notes": ["The force constants are from frozen waves at 8 distinct wavevectors, on a superlattice that is at least 15 Å across.", "The LO–TO splitting is from Born charges and ε∞ found by perturbation theory with r²SCAN.", "The sums over the modes are given whether or not the crystal survives to each temperature, and leave out anharmonicity and thermal expansion.", "An instability between the calculated wavevectors could be missed, as could a weak one to a uniform strain.", "The Debye temperature is that of a Debye spectrum with the same mean frequency, and can lie far from the usual one, which rests on the sound waves.", "The dispersion's lines are in the reciprocal axes of the conventional cell, and run from Γ up to the wave that doubles the primitive cell. A point with * is interpolated, which is least sure for the lowest branches, and can make a real mode imaginary. At ζ = 0 the longitudinal modes have their shift for that direction.", "Wavevectors q are in the reciprocal axes of the conventional cell."], "caution": "The crystal's structure or ground state is in some doubt; see the notes after the results.", "structure": {"cell": {"a": 3.976, "c": 25.49}, "sites": [["Ca", "3a", 0, 0, 0], ["Al", "6c", 0, 0, 0.4497], ["As", "6c", 0, 0, 0.2577]], "relaxed_in": "r²SCAN", "starting_structure": "a calculated one, made by putting other elements into a structure from the Materials Project or the Crystallography Open Database and relaxing it with the learned potential PET-OMat"}, "values": {"has_imaginary_modes": false, "highest_frequency_cm-1": 433, "optical_frequencies_at_gamma_cm-1": [93, 93, 152, 154, 154, 203, 284, 284, 284, 285, 285, 430], "frequencies_at_zone_boundary_cm-1": {"q = (0, 0, 3/2)": [55, 55, 71, 71, 102, 108, 156, 156, 248, 283, 283, 286, 286, 288, 433], "q = (0, 1/2, 1)": [74, 86, 118, 122, 146, 164, 166, 196, 210, 251, 269, 275, 308, 311, 420], "q = (1/2, 0, 1/2)": [102, 102, 105, 113, 140, 141, 166, 203, 219, 247, 271, 273, 304, 324, 419]}, "dispersion_cm-1": {"(ζ, 0, 0)": {"ζ = 0": [0, 0, 0, 93, 93, 152, 154, 162, 203, 284, 284, 284, 285, 329, 430], "ζ = 3/8*": [99, 101, 104, 109, 125, 165, 172, 185, 208, 243, 269, 274, 304, 322, 418], "ζ = 3/4": [63, 71, 97, 112, 145, 156, 158, 184, 193, 239, 274, 278, 305, 322, 421], "ζ = 9/8*": [59, 68, 80, 92, 98, 131, 156, 168, 221, 263, 282, 283, 294, 310, 428], "ζ = 3/2": [74, 86, 118, 122, 146, 164, 166, 196, 210, 251, 269, 275, 308, 311, 420]}, "(ζ, ζ, 0)": {"ζ = 0": [0, 0, 0, 93, 93, 152, 154, 162, 203, 284, 284, 284, 285, 329, 430], "ζ = 1/6*": [74, 108, 110, 117, 129, 147, 163, 187, 195, 238, 277, 280, 302, 313, 418], "ζ = 1/4": [94, 98, 117, 149, 150, 165, 177, 177, 201, 240, 278, 279, 295, 297, 415], "ζ = 1/3*": [103, 107, 128, 133, 156, 173, 175, 192, 204, 239, 276, 279, 288, 288, 414], "ζ = 1/2": [74, 86, 118, 122, 146, 164, 166, 196, 210, 251, 269, 275, 308, 311, 420]}, "(0, 0, ζ)": {"ζ = 0": [0, 0, 0, 93, 93, 152, 154, 154, 248, 284, 284, 285, 285, 289, 430], "ζ = 3/8*": [17, 17, 29, 91, 91, 148, 154, 154, 248, 284, 284, 285, 285, 289, 430], "ζ = 3/4*": [33, 33, 56, 85, 85, 139, 155, 155, 248, 283, 283, 286, 286, 289, 431], "ζ = 9/8*": [47, 47, 77, 77, 82, 124, 156, 156, 248, 283, 283, 286, 286, 288, 432], "ζ = 3/2": [55, 55, 71, 71, 102, 108, 156, 156, 248, 283, 283, 286, 286, 288, 433]}}, "density_of_states": {"bin_width_cm-1": 25, "percent_of_modes": [0, 1, 3, 10, 12, 11, 10, 9, 5, 6, 5, 14, 9, 0, 0, 0, 6, 1]}, "mean_frequency_cm-1": 205, "mean_frequency_by_element_cm-1": {"Ca": 168, "Al": 269, "As": 159}, "debye_temperature_of_the_mean_frequency_K": 393, "widest_gap_cm-1": 85, "branch_groups": [{"branches": 14, "range_cm-1": [0, 329], "kinetic_energy_percent": {"As": 43, "Al": 36, "Ca": 21}}, {"branches": 1, "range_cm-1": [414, 433], "kinetic_energy_percent": {"Al": 97}}], "zero_point_energy_meV_per_atom": 38.1, "vibrational_free_energy_meV_per_atom": {"50 K": 38, "100 K": 35, "200 K": 20, "298 K": -6, "600 K": -126, "1000 K": -344}, "vibrational_entropy_J_per_K_mol_atoms": {"50 K": 2.2, "100 K": 8.6, "200 K": 20.6, "298 K": 29.3, "600 K": 45.8, "1000 K": 58.4}, "isochoric_heat_capacity_J_per_K_mol_atoms": {"50 K": 5.4, "100 K": 13.4, "200 K": 20.5, "298 K": 22.7, "600 K": 24.4, "1000 K": 24.7}, "isochoric_specific_heat_at_298_K_J_per_g_K": 0.466, "mean_on_site_force_constant_N_per_m": {"Ca": 72, "Al": 130, "As": 135}, "rms_displacement_along_one_axis_at_298_K_Å": {"Ca": 0.097, "Al": 0.092, "As": 0.085}, "rms_displacement_along_one_axis_at_0_K_Å": {"Ca": 0.053, "Al": 0.054, "As": 0.042}, "rms_displacement_by_axis_at_298_K_Å": {"Ca": {"c": 0.104, "perpendicular to c": 0.094}, "Al": {"c": 0.088, "perpendicular to c": 0.094}, "As": {"c": 0.094, "perpendicular to c": 0.08}}}, "ground_state": {"method": "r²SCAN", "program": "dft", "energy_above_hull_meV_per_atom": 34, "magnetic_order": "none"}, "notes_on_the_results": {"notes": ["The optical frequencies at Γ are without the shift of the longitudinal modes, which takes none above the highest.", "The zone's boundary is listed only where a wave doubles the cell. The softest mode there has 60% of its kinetic energy on As, 22% on Ca and 18% on Al, and moves the atoms mostly perpendicular to c. Ca moves furthest.", "The remaining notes are on the crystal's structure and ground state.", "In r²SCAN, a gap as narrow as this crystal's is often half the real one, or less."]}, "run_times": {"this_property": ["r²SCAN single point, 7 runs (5 atoms, 512 k-points): 14 to 48 s each on 4 vCPUs (AMD EPYC), summing to 5.0 min.", "r²SCAN single point, 34 runs: from 12 s (10 atoms, 256 k-points) to 41 s (20 atoms, 128 k-points) on 16 vCPUs (AMD EPYC), summing to 14 min.", "r²SCAN DFPT permittivity and Born charges with their ground state (5 atoms, 242 k-points, 675-point k-mesh for the density and further k-points of its own for the field's response): 20 s on 16 vCPUs (AMD EPYC).", "phonopy, phonon spectrum and thermal properties from given force constants (5 atoms): 2 s on 4 vCPUs (AMD EPYC).", "phonopy, phonon density of states from given force constants (5 atoms): 2 s on 4 vCPUs (AMD EPYC).", "phonopy, phonon dispersion from given force constants (5 atoms): 1 s on 4 vCPUs (AMD EPYC).", "Together these used 4.1 vCPU-hours."]}}